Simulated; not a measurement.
{"formula": "YAlO3", "space_group": "P6_3/mmc", "property": "an insulator's quasiparticle gap, as photoemission measures it", "method": {"name": "G₀W₀, starting from the crystal as relaxed in r²SCAN", "program": "dft", "settings": {"start": "PBE"}, "as_run": ["G₀W₀ from PBE, by the DFT code, on the structure that r²SCAN relaxed in the DFT code, with the screening's full dependence on frequency and without spin–orbit coupling or phonons."], "by_quantity": ["band gap, least direct gap: G₀W₀ from PBE"], "in_general": "One step of many-body perturbation theory corrects a starting functional's band edges for screened exchange and correlation. Excitons, phonons and spin–orbit coupling, which usually lower absorption edges, are left out. Started from r²SCAN it averaged 0.1 eV above 24 simple solids' measured gaps, and started from HSE06 0.3, scattering by 0.2. From r²SCAN, shallow filled d levels left gaps too narrow, by 1.4 eV in CuCl and 0.5 in ZnO, probably partly because our basis is incomplete. The DFT code calculates the quasiparticle levels. Our own scripts extrapolate them in plane waves and k-points, interpolate the corrections onto the crystal's denser bands, and for heavy atoms may estimate spin–orbit coupling from its effect in r²SCAN.", "caveats": ["One step of GW depends on its start. From PBE it usually leaves gaps too narrow, most with shallow filled d levels, or where it more than doubles PBE's gap.", "This hexagonal YAlO₃ follows an early report. A later study finds that compound to hold carbonate."]}, "notes": ["G₀W₀ from PBE, by the DFT code, on the structure that r²SCAN relaxed in the DFT code, with the screening's full dependence on frequency and without spin–orbit coupling or phonons."], "caution": "Some of these results are doubtful; see the notes after them.", "structure": {"cell": {"a": 3.456, "c": 11.365}, "sites": [["Y", "2a", 0, 0, 0], ["Al", "2c", "1/3", "2/3", 0.25], ["O", "2b", 0, 0, 0.25], ["O", "4f", "1/3", "2/3", 0.0916]], "relaxed_in": "r²SCAN", "starting_structure": "a calculated one from the Materials Project"}, "values": {"band_gap_by_G₀W₀_from_PBE_in_eV": 5.87, "least_direct_gap_by_G₀W₀_from_PBE_in_eV": 6.25, "excess_of_the_least_direct_gap_over_the_band_gap_by_G₀W₀_from_PBE_in_eV": 0.38}, "notes_on_the_results": {"notes": ["Band gap by G₀W₀: 5.87 eV, indirect, from K to Γ. The least direct gap is 6.25 eV, at Γ.", "In PBE, G₀W₀'s two edge states lie 3.72 eV apart. With bare exact exchange in place of PBE's exchange and correlation they would lie 13.6 eV apart, so screening takes back 7.8 eV. The quasiparticles' weights Z are 0.77 at the top and 0.84 at the bottom.", "Convergence: 98 k-points, with the screening and the empty bands cut off at 100 eV, give an unconverged 5.29 eV. Extrapolating the mesh, from 54 and 98 points, changes that by −0.01 eV. Extrapolating the basis, by runs with harder PAW files and cutoffs of up to 260 eV on a coarser mesh, and by a remainder that is fitted to higher cutoffs in small cells, changes it by +0.58 eV. An edge lies between the mesh's points, where the correction is interpolated. The numerical error is about ±0.10 eV, mostly from the basis.", "Spin–orbit coupling changes r²SCAN's gap by under 0.02 eV."], "on_the_method": {"caveats": ["An edge lies between the mesh's points, where the correction is interpolated. The numerical error is about ±0.10 eV, mostly from the basis."], "uncertainty_of_the_calculation": {"band gap": "0.1 eV"}}}, "run_times": {"this_calculation": ["G₀W₀@PBE quasiparticle energies with their ground state, 6 runs (10 atoms): from 14 s (9 k-points, 299 bands, 100 eV screening cutoff) to 8.6 min (9 k-points, 1,159 bands, 260 eV screening cutoff) on 4 vCPUs, summing to 22 min.", "r²SCAN single point with band energies (10 atoms, 98 k-points, bands at 24 k-points): 5 s on 4 vCPUs (AMD EPYC).", "r²SCAN+SOC single point with band energies (10 atoms, 98 k-points, with a search for the band edges over many further k-points): 6 s on 16 vCPUs (AMD EPYC).", "Together these used 92 vCPU-minutes."]}}